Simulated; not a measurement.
{"formula": "Sc5Cu4Ag", "space_group": "P4/mmm", "property": "plasma frequency and Fermi velocity", "method": {"name": "r²SCAN", "program": "The DFT code and BoltzTraP2 26.3.1", "known_error": "In our tests on 28 metals, its plasma frequencies missed the measured ones by 13% in the median and were mostly too high, most of all in the magnets Fe and FeSn, at 1.7 and 2.6 times the measured."}, "notes": ["BoltzTraP2 interpolated the bands from 795 irreducible k-points. The sums over the Fermi surface are at 300 K, without spin–orbit coupling. The plasma frequency is Drude's, unscreened. All electrons are taken to have one mean free path λ, which isn't calculated. Correlations that make electrons heavier are left out."], "structure": {"cell": {"a": 3.259, "c": 16.5}, "sites": [["Sc", "1a", 0, 0, 0], ["Sc", "2g", 0, 0, 0.1945], ["Sc", "2g", 0, 0, 0.3882], ["Cu", "2h", 0.5, 0.5, 0.0973], ["Cu", "2h", 0.5, 0.5, 0.2922], ["Ag", "1d", 0.5, 0.5, 0.5]], "relaxed_in": "r²SCAN", "starting_structure": "a calculated one from the Alexandria database"}, "values": {"plasma_frequency_eV": 4.98, "rms_fermi_velocity_1e5_m_per_s": 5.11, "resistivity_times_mean_free_path_1e-16_ohm_m2": 10.6, "lowest_plasma_frequency_eV": 4.62, "highest_plasma_frequency_eV": 5.14, "resistivity_times_mean_free_path_along_best_axis_1e-16_ohm_m2": 9.63, "resistivity_times_mean_free_path_along_worst_axis_1e-16_ohm_m2": 13.4}, "ground_state": {"method": "r²SCAN", "program": "dft", "energy_above_hull_meV_per_atom": 2, "magnetic_order": "none"}, "notes_on_the_results": {"notes": ["The plasma frequency is 5.14 eV in the ab plane and 4.62 along c, with a root mean square of 4.98. On their own k-mesh, these sums have 0.64 states per eV and atom at the Fermi level.", "The resistivity times λ is 9.63 × 10⁻¹⁶ Ω m² in the ab plane and 13.4 along c, with a harmonic mean of 10.6."]}, "run_times": {"this_property": ["r²SCAN single point with band energies (10 atoms, 288 k-points, bands at 56 k-points): 9 s on 4 vCPUs (AMD EPYC).", "r²SCAN single point with band energies, 6 runs (10 atoms, 288 k-points): from 9 s (bands at 128 k-points) to 29 s (bands at 795 k-points) on 16 vCPUs (AMD EPYC), summing to 1.9 min.", "BoltzTraP2, band interpolation and Boltzmann transport, 4 runs (10 atoms, 9 bands): from 6 s (56 irreducible k-points) to 14 s (795 irreducible k-points) on 4 vCPUs (AMD EPYC), summing to 37 s.", "Together these used 33 vCPU-minutes."]}}